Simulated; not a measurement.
{"formula": "Au2O(SeO3)2", "space_group": "Pba2", "property": "point defect", "of": {"defect": "interstitial Li"}, "method": {"name": "DD-RSH-CAM supercell at one k-point, with the atoms held where r²SCAN+rVV10 left them after a search in PBEsol, and corrected for its size", "program": "VASP 6.6.1, with our DFT code for the band gap and the permittivities, and pydefect 0.10.1 for the correction", "known_error": "This sort of defect wasn't checked systematically, but donors' levels deeper than 0.1 eV were 0.4 eV from measured ones on average, and anion vacancies' 0.2 eV."}, "notes": ["Charges from +1 to −1 were calculated, in a supercell of 88 atoms whose images lie 10.5 Å apart. There, at one mean-value k-point, away from Γ, VASP relaxed eight defect structures with PBEsol, and then, with r²SCAN+rVV10, the best at each charge that the defect held. A relaxation stops, often at its first step in the second functional, once it is predicted to gain under 4 meV more in the first or 8 meV in the second, and that gain is counted. One that runs out of steps may have up to 50 meV left. The size correction (after Kumagai and Oba) uses a static permittivity of 4.3 to 9.6 by axis.", "A charge more negative than 0 would be unusual for this defect, and isn't counted.", "Each charge's spin was chosen at a k-point that splits degenerate levels, and in PBEsol unless another came close there, so a higher one may be the true one. Only its likeliest places were calculated, so a lower one may have been missed. Only the nearest neighbours are listed, so longer bonds may be left out.", "The remaining notes are on the crystal's structure and ground state.", "In our tests on compounds of Rh, Ir, Pd, Pt or Au with oxygen or a halogen, the gap in r²SCAN+rVV10 was typically 30 to 50% narrower than HSE06's, which may itself be too wide."], "caution": "Some of these results are doubtful; see the notes after them.", "structure": {"cell": {"a": 6.911, "b": 11.419, "c": 3.977}, "sites": [["Au", "4c", 0.1927, 0.0645, 0], ["Se", "4c", 0.1059, 0.3271, 0.2644], ["O", "2a", 0, 0, 0.6879], ["O", "4c", 0.0324, 0.2107, 0.0148], ["O", "4c", 0.1223, 0.6247, 0.3614], ["O", "4c", 0.1587, 0.4173, 0.9298]], "relaxed_in": "r²SCAN+rVV10", "starting_structure": "a calculated one from the Materials Project"}, "values": {"host_band_gap_eV": 4.16, "stable_charges": [1, 0], "further_charges_may_be_stable": true, "transition_levels": [{"charges": "+1/0", "above_valence_band_eV": 2.98, "below_conduction_band_eV": 1.17}]}, "ground_state": {"method": "r²SCAN+rVV10", "program": "our DFT code", "energy_above_hull_meV_per_atom": 5, "magnetic_order": "none"}, "notes_on_the_results": {"notes": ["VASP then ran DD-RSH-CAM on four of the defect's structures and on the perfect cell, with the atoms held. Those are the states that were stable in r²SCAN or might become so, and the hybrid hasn't tested any other charge. The valence-band top is the perfect cell's highest level, moved by r²SCAN's step from its k-point to the true top, and the gap of 4.2 eV is DD-RSH-CAM's by our DFT code. These values leave out spin–orbit coupling, which widens the ground state's gap by 0.03 eV. DD-RSH-CAM's share of exact exchange falls from 100% at short range to 20% at long range, which is the inverse of the crystal's electronic permittivity, and is half way between at 0.4 Å. Where a band edge is made of d levels whose shell isn't full, DD-RSH-CAM's gap can be far too wide: by 1 to 3 eV in the monoxides from MnO to NiO (Liu et al., 2020, J. Phys.: Condens. Matter 32, 015502). In our tests it is 0.7 eV too wide in TiO₂, whose shell is empty, and in LiCoO₂, whose cobalt has no moment, it is 6.5 eV where HSE06 gives 4.2.", "As the Fermi level rises through the gap, the defect's charge seems to go from +1 to 0, then −1. (+1/0) lies 2.98 eV above the valence-band top and 1.17 eV below the conduction-band bottom. (0/−1) isn't settled, and came out 3.81 eV above the valence-band top and 0.35 eV below the conduction-band bottom.", "Counting from the valence-band top, the study from r²SCAN+rVV10's energies, in HSE06's gap of 3.0 eV, has (+1/0) at 2.21 eV. That puts (+1/0) 0.79 eV below HSE06's conduction-band bottom. That study's energy at a charge of 0 isn't plain r²SCAN's, whose self-interaction tends to spread a carrier. The trapped electron's energy is taken from its orbital, as calculated in the same structure without that carrier. Not all of that study's levels are settled.", "At a charge of +1, it has 4 O at 1.92 to 2.21 Å. At a charge of 0, with one unpaired electron and 52% of the atoms' spin on one Au, it has 4 O at 1.90 to 2.27 Å. At a charge of −1, with two unpaired electrons and 53% of the atoms' spin on two Au, it has 5 O at 1.89 to 2.25 Å, and one O atom has moved 1.3 Å towards it.", "At a charge of −1, DD-RSH-CAM leaves a force of 1.6 eV/Å, net of any in the perfect cell, on an atom, so that state might gain up to some tenths of an eV by relaxing. With self-interaction taken out, the study in r²SCAN traps an electron 0.79 eV from the conduction-band bottom, at a charge of 0. Methods can differ by half an eV or more on such a carrier, even on one structure.", "At a charge of −1 the defect has more electrons than its kind usually holds. The extra electrons may be trapped on the host's atoms beside it, and no run shows whether they would be lower if trapped far away.", "No starting structure put a second electron into the first one's distortion, so a state with two may lie lower than any here, which would deepen its level or add one."]}, "run_times": {"this_property": ["Our DFT code, r²SCAN DFPT permittivity and Born charges with their ground state (22 atoms, 48 k-points, further k-points of its own for the field's response): 75 s on 16 vCPUs (AMD EPYC).", "Our DFT code, RPA@r²SCAN dielectric matrix at one q-point with its ground state (22 atoms, 2 k-points, 1,309 empty bands, 150 eV screening cutoff): 31 s on 16 vCPUs (AMD EPYC).", "Our DFT code, DD-RSH-CAM single point (22 atoms, 30 k-points): 1.9 min on 16 vCPUs (AMD EPYC).", "Our DFT code, DD-RSH-CAM's screened stand-in single point with band energies (22 atoms, 30 k-points, bands at 2 k-points): 2.2 min on 16 vCPUs (AMD EPYC).", "Our DFT code, r²SCAN single point, 2 runs (22 atoms): 20 s (30 k-points) and 49 s (120 k-points) on 4 vCPUs (AMD EPYC).", "Our DFT code, r²SCAN single point with band energies (22 atoms, 30 k-points, bands at 72 k-points): 19 s on 16 vCPUs (AMD EPYC).", "Our DFT code, r²SCAN single point with band energies, 3 runs (22 atoms): from 22 s (30 k-points, bands at 8 k-points) to 32 s (30 k-points, bands at 26 k-points) on 4 vCPUs (AMD EPYC), summing to 81 s.", "Our DFT code, HSE06 single point with band energies (22 atoms, 30 k-points, bands at 2 k-points): 1.9 min on 16 vCPUs (AMD EPYC).", "Our DFT code, r²SCAN DFPT Γ-point phonons, permittivity and Born charges with their ground state (22 atoms, 48 k-points, further k-points of its own for the field's response): 12 min on 4 vCPUs (Intel Xeon Platinum 8124M).", "pydefect, finite-size charge corrections, 19 runs: 2 to 4 s each on 4 vCPUs, summing to 52 s.", "Its runs, timed or not, include those on the perfect crystal, and the semilocal search for the defect's structures."]}}